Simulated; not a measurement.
{"formula": "Ca8RhAu2", "space_group": "C2/m", "property": "Mössbauer parameters", "of": {"nucleus": "197Au"}, "method": {"name": "r²SCAN", "program": "dft", "known_error": "Those of linear gold(I) were 11 to 38% too small, and those of square-planar gold(III) up to 1.9 mm/s off, most of all where the measured one is near zero."}, "notes": ["Spin–orbit coupling is left out, which can move the gradients at and beside Au. In our tests it moved some heavy elements' by next to nothing, and Bi's in Bi₂Se₃ by over half.", "The line was fitted to shifts from −1.47 to +2.45 mm/s, so one outside that range may be further off."], "structure": {"cell": {"a": 22.169, "b": 4.215, "c": 7.722, "beta": 92.93}, "sites": [["Ca", "4i", 0.104, 0, 0.5239], ["Ca", "4i", 0.1245, 0, 0.0296], ["Ca", "4i", 0.2637, 0, 0.3008], ["Ca", "4i", 0.4931, 0, 0.7705], ["Rh", "2a", 0, 0, 0], ["Au", "4i", 0.336, 0, 0.6793]], "relaxed_in": "r²SCAN", "starting_structure": "a calculated one from the Alexandria database"}, "values": {"sites": {"Au": {"isomer_shift_mm_per_s": null, "quadrupole_splitting_mm_per_s": 0.86, "Vzz_1e21_V_per_m2": 7.43, "asymmetry": 0.77, "Vzz_axis": "along b"}}}, "ground_state": {"method": "r²SCAN", "program": "dft", "energy_above_hull_meV_per_atom": 59, "magnetic_order": "none"}, "notes_on_the_results": {"notes": ["The parameters are for atoms at rest. Velocities are for the γ ray of 77.3 keV. The splitting has the sign of eQVzz, for the ground level's tabulated quadrupole moment Q of +547 mb (Stone, IAEA, INDC(NDS)-0833, 2021).", "At Au the isomer shift comes out as +7.23 mm/s.", "By Löwdin's projections in the DFT code, Au's d orbitals hold 9.69 electrons, and dxy + dx²−y² − (dxz + dyz)/2 − dz² is +0.01, with z along the axis of Vzz. These counts move charge from anions to cations, so they compare only between sites with like neighbours, and to about 0.03 electron. A positive imbalance makes Vzz more positive, but uneven p orbitals, which aren't counted, often outweigh it.", "The isomer shift is against a source in Pt, from the density at the nucleus by a straight line that is fitted to the measured shifts of 12 sites. It misses those by nearly a fifth of their range, so the shift isn't given as a value."]}, "run_times": {"this_property": ["r²SCAN single point with electric field gradients (11 atoms, 540 k-points): 2.6 min on 4 vCPUs (Intel Xeon).", "r²SCAN single point with electric field gradients on a coarser k-mesh as a check (11 atoms, 288 k-points): 97 s on 4 vCPUs (Intel Xeon).", "r²SCAN single point (11 atoms, 288 k-points): 32 s on 16 vCPUs (Intel Xeon).", "Together these used 26 vCPU-minutes."]}}